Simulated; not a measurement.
{"fragment": "BH3", "formula": "BH3", "covered_by": "O*, 12 in the cell, or 11.8 a nm²", "face": "Ru(0001)", "about": "Part of a network of reactions for the thermal atomic layer deposition of Ru on itself. The slab was cut from the crystal at rev-vdW-DF2's lattice (a = 2.711, c = 4.276 Å), and is 6.4 Å thick, with its lowest 50% of atoms held. In rev-vdW-DF2's tests of this slab with Cl, CO and an adatom, a finer k-mesh than the energies' moved an energy of adsorption by up to 0.01 eV (0.5%), a wider cell (where the site was the same) by 0.01 eV (0.6%), and more held layers by 0.07 eV (3.3%), where the percentages are of those energies' mean size.", "method": "Plane-wave PAW DFT in our DFT code. rev-vdW-DF2 made the structures and vibrations, from starts that learned potentials proposed, and r²SCAN+rVV10, optB88-vdW and RPBE are single points on those structures. optB88-vdW is close kin to rev-vdW-DF2, so their agreement shows little. RPBE has no dispersion, so it binds large fragments too weakly, to the slab and to each other. A star marks what is adsorbed. Energies are electronic, with no zero-point energy unless they say so. PET-MAD ran with D3 dispersion. The slab is Ru64, with its lowest 32 atoms held, in a cell of 1.02 nm² by 22.5 Å, with a dipole correction. Its k-mesh is 2×2 shifted for structures and 3×3 shifted for energies, which are extrapolated from a Gaussian smearing of 0.2 eV. Each energy had a search for lower electronic states. rev-vdW-DF2's also tested for a magnet, and the other methods have spin only where it found one. In a bond or a structure the slab's atoms are marked (s) and the layer's (l), and z is from the slab's highest atom under the layer alone. Atoms count as bonded within 1.22 times the sum of their covalent radii plus 0.1 Å, and hollows of different stacking aren't told apart. Wavenumbers are with the slab held still, so by the reduced mass the stretch of a bond to one of its atoms is too low, by up to about half where that atom is much the lighter. The layer is held still too, so the stretch of a heavy atom's bond to one of its light atoms can be several times too low. The layer's copies are spectators, and whatever the equation names is added to them. Every structure has that same count, which stay whole on the slab but are arranged anew, and its energy is taken against the layer alone, as its own search arranged it, which needn't be the lowest way. What is added can squeeze the spectators into the rest of a small cell, which can cost more than on a wide face at this coverage. Only a metal atom that is added, bare or in a complex, may bond to spectators, and not if one of its ligands is their like. Any other bond to one counts as another species, and so as another step. Whether such a layer would form, or last at a process's temperature, isn't tested here.", "the_layer_alone_in_rev-vdW-DF2": {"copies_by_their_bonds": {"O to 3 Ru": 12}}, "known_errors": ["Against 9 binding energies of H, O and small molecules on Ru, Rh and Ir, derived from measurements, the mean absolute error was 0.33 eV (29% of the mean size) in rev-vdW-DF2, 0.49 (43%) in r²SCAN+rVV10, 0.33 (29%) in optB88-vdW and 0.29 (25%) in RPBE. In rev-vdW-DF2, all of them were too strong. RPBE's error is mostly that of NH₃ and two alkanes, which it binds too weakly or not at all. In rev-vdW-DF2, 7 differences between them of over 0.2 eV (0.61 on average) were 25% off, and 100% had the right sign. So rev-vdW-DF2 missed our pass mark (0.2 eV and 25%, with differences under 50% off and 85% right in sign). Trends between faces are barely tested. No measured case had a halogen, a precursor or a large ligand, or was on Mo or a compound.", "That check is of clean faces. Among spectators only two values were checked, water's binding among O on Ru and CO's barrier to burning among O on Rh (with 0.44 of a layer, against the measured 0.5), and the mean absolute error was 0.18 eV (20% of the mean size) in rev-vdW-DF2, 0.33 (37%) in r²SCAN+rVV10, 0.18 (21%) in optB88-vdW and 0.27 (30%) in RPBE. These are too few for a pass.", "A lower arrangement may exist. A fragment that is no step's reactant has seldom had such a start.", "Of 161 random states and tops on covered faces, a search twice as long from another seed found one lower by over 0.1 eV for 29 (18%), by 1.12 eV at most, and only a higher one for 25. It found one for 1 of the 2 that had none.", "In 14 random cases with no spin in the narrower cells, VASP's r²SCAN+rVV10 gave the saddles' heights over their two ends within 0.008 eV of this program's on average (1.0% of their mean size), and 0.04 eV at worst."], "search": "The learned potential PET-MAD relaxed 72 starts, and then 32 changes to the lowest. Some were set aside, as it bonded to a spectator (25 starts). Another learned potential relaxed the lowest again. DFT relaxed 3 of the proposed structures.", "reaction": "BH3(g) → BH3*", "its_energy_eV": {"covered": {"rev-vdW-DF2": -1.46, "r²SCAN+rVV10": -1.77, "optB88-vdW": -1.25, "RPBE": -0.79, "range": "0.98 eV, 74% of their mean size (0.52 eV without RPBE)", "signs": "agree"}, "clean": {"rev-vdW-DF2": -3.0, "r²SCAN+rVV10": -3.34, "optB88-vdW": -2.76, "RPBE": -2.37}}, "rise_from_the_clean_face_eV": {"rev-vdW-DF2": 1.54, "r²SCAN+rVV10": 1.57, "optB88-vdW": 1.51, "RPBE": 1.58, "range": "0.07 eV, 5% of their mean size (0.06 eV without RPBE)", "signs": "agree"}, "in_rev-vdW-DF2": {"bonded": "B to 3 Ru; H to 1 Ru (×2)", "bonded_on_the_clean_face": "B to 3 Ru; H to 1 Ru (×3)", "bonds_to_the_slab_Å": {"B1–Ru(s)": [2.16, 2.23, 2.32], "H2–Ru(s)": [1.77], "H4–Ru(s)": [1.75]}, "own_bonds_Å": {"B1–H2": 1.31, "B1–H3": 1.2, "B1–H4": 1.36}, "bader_charge_e": -0.09, "bader_charges_e": {"B1": 1.09, "H2": -0.36, "H3": -0.47, "H4": -0.36}, "work_function_eV": {"the_layer_alone": 6.48, "with_it": 6.29}, "wavenumbers_cm-1": "304 338 452 507 574 715 761 1375 1417 1655 1868 2536", "to_the_nearest_spectators_Å": ["H2–O(l) 2.16", "B1–O(l) 2.95", "H4–O(l) 3.01"], "structure_Å": "B1 0.00 0.00 1.60; H2 -1.20 0.49 1.75; H3 0.48 0.21 2.68; H4 -0.16 -1.35 1.61; Ru(s) -0.20 -1.38 -0.14; Ru(s) -1.49 0.89 0.05; Ru(s) 1.08 0.89 -0.05; O(l) -2.89 1.71 1.18; O(l) 2.40 1.67 1.21; O(l) 2.38 -2.91 1.22"}, "run_times": ["a search for a fragment's layers with the learned potential PET-MAD (82 atoms): 707 s on 16 vCPUs (AMD EPYC).", "anneals by molecular dynamics, and relaxations with a learned potential, and not DFT (76 atoms): 113 s on one shared H100.", "relaxations with a learned potential, and not DFT, 2 runs (76 to 80 atoms): 1 to 2 s each on one shared H100.", "rev-vdW-DF2 relaxation of a slab in our DFT code, 7 runs (76 to 80 atoms): 34 to 199 s each on 16 vCPUs (AMD EPYC, Intel Xeon).", "rev-vdW-DF2 single point on a slab in our DFT code, with a search for lower electronic states, 3 runs (76 to 80 atoms): 17 to 312 s each on 16 vCPUs (AMD EPYC).", "a search for a fragment's poses with the learned potential PET-MAD (68 atoms): 91 s on 16 vCPUs (AMD EPYC).", "a search for a fragment's poses among spectators with the learned potential PET-MAD (80 atoms): 136 s on 16 vCPUs (Intel Xeon).", "r²SCAN+rVV10 single point on a slab in our DFT code, with a search for lower electronic states, 2 runs (76 to 80 atoms): 132 to 171 s each on 16 vCPUs (AMD EPYC).", "optB88-vdW single point on a slab in our DFT code, with a search for lower electronic states, 2 runs (76 to 80 atoms): 44 to 92 s each on 16 vCPUs (AMD EPYC).", "RPBE single point on a slab in our DFT code, with a search for lower electronic states, 2 runs (76 to 80 atoms): 33 to 38 s each on 16 vCPUs (AMD EPYC).", "rev-vdW-DF2 force constants of an adsorbate by finite differences in our DFT code (80 atoms): 1,229 s on 16 vCPUs (Intel Xeon)."]}